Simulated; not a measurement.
{"formula": "Na4ZnU3N8", "space_group": "R-3m", "property": "effective masses", "method": {"name": "r²SCAN without spin–orbit coupling or phonons, as the bare bands' conductivity masses, averaged over each edge's carriers at 300 K", "program": "The DFT code and BoltzTraP2 26.3.1"}, "notes": ["A carrier's mass is the harmonic mean over directions.", "The distance to the next band is the least at one k-point, among the states within 0.1 eV of the edge.", "The calculated cell is nearly 4 copies of a smaller one. That folds the bands, so the next band can be the same one, brought from another wavevector.", "In reality an actinide's 5f bands are much changed by spin–orbit coupling and by correlation, which are left out, so the figures for any edge that is made of them are only a rough guide.", "The remaining notes are on the crystal's structure and ground state.", "One of its competing phases is an azide, and r²SCAN makes azides too stable beside N₂. So an azide can seem stable though the real one would release energy by giving off N₂.", "In our tests against measurement, r²SCAN bound U₂N₃ too strongly, by 0.12 to 0.15 eV per atom, though it had UN's formation energy right.", "The gap in r²SCAN is typically 20 to 30% too narrow, by our tests.", "With spin–orbit coupling a gap in r²SCAN is usually too narrow, so it needn't be nearer the real one than the gap without."], "caution": "Some of these results are doubtful; see the notes after them.", "values": {"electron_mass_mₑ": 3.6, "electron_masses_by_direction_mₑ": {"in the ab plane": 2.8, "along c": 7.6}, "electron_density_of_states_mass_mₑ": 3.3, "effective_density_of_conduction_states_at_300_K_per_cm3": 1.5e+20, "distance_to_the_next_conduction_band_eV": 0.25, "hole_mass_mₑ": 1.7, "hole_masses_by_direction_mₑ": {"in the ab plane": 1.2, "along c": 6.1}, "hole_density_of_states_mass_mₑ": 4.3, "effective_density_of_valence_states_at_300_K_per_cm3": 2.2e+20, "distance_to_the_next_valence_band_eV": 0.35}, "structure": {"cell": {"a": 6.828, "c": 16.723}, "sites": [["Na", "3a", 0, 0, 0], ["Na", "9e", 0.5, 0, 0], ["Zn", "3b", 0, 0, 0.5], ["U", "9d", 0.5, 0, 0.5], ["N", "6c", 0, 0, 0.2298], ["N", "18h", 0.1537, 0.8463, 0.1043]], "relaxed_in": "r²SCAN", "starting_structure": "a calculated one from the Alexandria database"}, "ground_state": {"method": "r²SCAN", "program": "dft", "energy_above_hull_meV_per_atom": 30, "magnetic_order": "none"}, "notes_on_the_results": {"notes": ["The gap of these bands, 1.20 eV, is well under HSE06's with spin–orbit coupling, 2.12, so their edges may be other states than the real ones, or have other shapes."], "on_the_method": {"known_error": "We have no test on bands as narrow as its electrons', whose masses depend strongly on the functional, and whose real carriers often hop as small polarons."}}, "run_times": {"this_property": ["r²SCAN single point with band energies (16 atoms, 50 k-points, bands at 32 k-points): 26 s on 4 vCPUs (AMD EPYC).", "r²SCAN single point with band energies, 4 runs (16 atoms, 50 k-points): from 10 s (bands at 197 k-points) to 17 s (bands at 320 k-points) on 16 vCPUs (AMD EPYC), summing to 56 s.", "BoltzTraP2, band interpolation and Boltzmann transport (16 atoms, 6 bands, 450 irreducible k-points): 7 s on 4 vCPUs (Intel Xeon).", "Together these used 17 vCPU-minutes."]}}